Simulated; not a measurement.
{"formula": "BaPdO2", "space_group": "Cmcm", "property": "elastic stiffness", "method": {"name": "r²SCAN, from the stresses under strains of about 1% with the atoms relaxed, at 0 K", "program": "dft", "known_error": "In our tests of r²SCAN on semiconductors and insulators without moments, the bulk modulus was typically 6% from the measured one (167 crystals), and the shear modulus 4%, mostly too high (57)."}, "notes": ["The constants are the independent ones, in Voigt's notation, with x along a and y in the plane of a and b."], "caution": "Some of these results are doubtful; see the notes after them.", "values": {"bulk_modulus_GPa": null, "shear_modulus_GPa": null, "young_modulus_GPa": null, "poisson_ratio": null, "elastically_stable": false, "elastic_constants_GPa": {"C11": 128, "C12": 58.6, "C13": 16.1, "C22": 151, "C23": 46.2, "C33": 130, "C44": 18.5, "C55": -19.2, "C66": 37.8}, "density_g_per_cm3": 6.49}, "structure": {"cell": {"a": 5.855, "b": 9.1, "c": 5.294}, "sites": [["Ba", "4c", 0, 0.3467, 0.25], ["Pd", "4a", 0, 0, 0], ["O", "8g", 0.2305, 0.0857, 0.25]], "relaxed_in": "r²SCAN", "starting_structure": "a calculated one from the Alexandria database"}, "ground_state": {"method": "r²SCAN", "program": "dft", "energy_above_hull_meV_per_atom": 31, "magnetic_order": "none"}, "notes_on_the_results": {"notes": ["The crystal is mechanically unstable, and has no moduli: the strain ε₅ lowers its energy.", "The remaining notes are on the crystal's structure and ground state.", "The crystal lies 31 meV per atom above another structure of this formula, one from our own calculations in space group Pnma.", "In our tests on compounds of Rh, Ir, Pd, Pt or Au with oxygen or a halogen, so narrow a gap in r²SCAN was typically 45 to 65% narrower than HSE06's, which may itself be too wide."]}, "run_times": {"this_property": ["r²SCAN relaxation in a fixed cell for the elastic constants, 6 runs (8 atoms, 144 k-points, 4 steps): 6 to 10 s each on 16 vCPUs (AMD EPYC), summing to 50 s.", "r²SCAN relaxation in a fixed cell for the elastic constants (8 atoms, 144 k-points, 2 steps): 8 s on 4 vCPUs (AMD EPYC).", "Together these used 14 vCPU-minutes."]}}